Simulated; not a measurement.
{"formula": "K2LiPaO4", "space_group": "P2/m", "property": "electric field gradients and quadrupole couplings", "method": {"name": "r²SCAN", "program": "dft", "known_error": "In our tests on 74 crystals, 83 quadrupole couplings of various elements lay typically 10% from the measured ones, and within 25% four times in five, though small ones can be far off."}, "notes": ["The gradients are for atoms at rest. Vzz is the tensor's principal value of largest size. A coupling is the size of eQVzz/h, for the isotope's tabulated quadrupole moment Q (Stone, IAEA, INDC(NDS)-0833, 2021). A site's number counts its element's sites in the structure's order. The gradients are calculated with harder PAW data than usual, which can change the gradients at elements other than Pa by about a tenth.", "Spin–orbit coupling is left out, which can move the gradients at and beside Pa. In our tests it moved some heavy elements' by next to nothing, and Bi's in Bi₂Se₃ by over half.", "The remaining notes are on the crystal's structure and ground state.", "Few compounds of Pa have been made, so a missing competing phase is likelier than usual.", "Where empty 5f levels set the gap, that in r²SCAN can be far narrower than a hybrid functional's, and we haven't tested it against measurement.", "With spin–orbit coupling a gap in r²SCAN is usually too narrow, so it needn't be nearer the real one than the gap without."], "caution": "Some of these results are doubtful; see the notes after them.", "values": {"sites": {"K1": {"Vzz_1e21_V_per_m2": -4.41, "asymmetry": 0.09, "isotope": "39K", "quadrupole_coupling_size_MHz": 6.42, "highest_NQR_line_MHz": 3.22}, "K2": {"Vzz_1e21_V_per_m2": -4.94, "asymmetry": 0.68, "isotope": "39K", "quadrupole_coupling_size_MHz": 7.2, "highest_NQR_line_MHz": 3.86}, "Li": {"Vzz_1e21_V_per_m2": -0.184, "asymmetry": 0.21, "isotope": "7Li", "quadrupole_coupling_size_MHz": 0.178, "highest_NQR_line_MHz": 0.09}, "Pa": {"Vzz_1e21_V_per_m2": 54.1, "asymmetry": 0.46, "Vzz_axis": "at 81° to its shortest bond (to O)"}, "O1": {"Vzz_1e21_V_per_m2": -1.43, "asymmetry": 0.93, "isotope": "17O", "quadrupole_coupling_size_MHz": 0.885, "highest_NQR_line_MHz": 0.237}, "O2": {"Vzz_1e21_V_per_m2": -1.71, "asymmetry": 0.32, "isotope": "17O", "quadrupole_coupling_size_MHz": 1.06, "highest_NQR_line_MHz": 0.312}}}, "structure": {"cell": {"a": 5.531, "b": 3.605, "c": 6.41, "beta": 105.63}, "sites": [["K", "1a", 0, 0, 0], ["K", "1e", 0.5, 0.5, 0], ["Li", "1f", 0, 0.5, 0.5], ["Pa", "1g", 0.5, 0, 0.5], ["O", "2m", 0.2737, 0, 0.7032], ["O", "2n", 0.2759, 0.5, 0.3234]], "relaxed_in": "r²SCAN", "starting_structure": "a calculated one from the Alexandria database"}, "ground_state": {"method": "r²SCAN", "program": "dft", "energy_above_hull_meV_per_atom": 64, "magnetic_order": "none"}, "notes_on_the_results": {"notes": ["Where the asymmetry is near 1, Vzz's sign and axis say little."]}, "run_times": {"this_property": ["r²SCAN single point with electric field gradients (8 atoms, 300 k-points, 800 eV cutoff): 71 s on 4 vCPUs (Intel Xeon)."]}}